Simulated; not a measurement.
{"formula": "Rh2PtGa3", "space_group": "P-3m1", "property": "electric field gradients and quadrupole couplings", "method": {"name": "r²SCAN", "program": "dft", "known_error": "These runs use the DFT code's usual PAW data, as the ground state did."}, "notes": ["The gradients are for atoms at rest. Vzz is the tensor's principal value of largest size. A coupling is the size of eQVzz/h, for the isotope's tabulated quadrupole moment Q (Stone, IAEA, INDC(NDS)-0833, 2021). A site's number counts its element's sites in the structure's order.", "Spin–orbit coupling is left out, which can move the gradients at and beside Pt. In our tests it moved some heavy elements' by next to nothing, and Bi's in Bi₂Se₃ by over half.", "We haven't compared a gradient at Pt with measurement, so the known error doesn't cover it.", "The gradients are those of the magnetic state, whose order, uneven filling of the orbitals or slight distortion can give a site a gradient or an asymmetry that the structure's symmetry forbids. Where it makes a site's atoms differ, the largest is given. An NQR line leaves out the hyperfine field of that order, which would split it."], "caution": "The crystal's structure or ground state is in some doubt; see the notes after the results.", "structure": {"cell": {"a": 4.289, "c": 10.535}, "sites": [["Rh", "1a", 0, 0, 0], ["Rh", "1b", 0, 0, 0.5], ["Rh", "2d", "1/3", "2/3", 0.1645], ["Pt", "2d", "1/3", "2/3", 0.6689], ["Ga", "2c", 0, 0, 0.2462], ["Ga", "2d", "1/3", "2/3", 0.4169], ["Ga", "2d", "1/3", "2/3", 0.9203]], "relaxed_in": "r²SCAN", "starting_structure": "a calculated one from the Alexandria database"}, "values": {"sites": {"Rh1": {"Vzz_1e21_V_per_m2": -1.12, "asymmetry": 0.0}, "Rh2": {"Vzz_1e21_V_per_m2": null}, "Rh3": {"Vzz_1e21_V_per_m2": -0.06, "asymmetry": 0.0}, "Pt": {"Vzz_1e21_V_per_m2": 1.12, "asymmetry": 0.0, "Vzz_axis": "along c (towards a neighbouring Ga)"}, "Ga1": {"Vzz_1e21_V_per_m2": -0.14, "asymmetry": 0.0, "isotope": "69Ga", "quadrupole_coupling_size_MHz": 0.58, "highest_NQR_line_MHz": 0.29}, "Ga2": {"Vzz_1e21_V_per_m2": 0.45, "asymmetry": 0.0, "isotope": "69Ga", "quadrupole_coupling_size_MHz": 1.85, "highest_NQR_line_MHz": 0.927}, "Ga3": {"Vzz_1e21_V_per_m2": 0.21, "asymmetry": 0.0, "isotope": "69Ga", "quadrupole_coupling_size_MHz": 0.871, "highest_NQR_line_MHz": 0.435}}}, "ground_state": {"method": "r²SCAN", "program": "dft", "energy_above_hull_meV_per_atom": 101, "magnetic_order": "ferromagnetic", "kind_of_order_is_decided_in_this_method": false}, "notes_on_the_results": {"notes": ["In 10²¹ V/m², Vzz comes out as +0.05 (asymmetry 0.00) at Rh2. That isn't given as a value, since it changes much with the k-points.", "By Löwdin's projections in the DFT code, Pt's d orbitals hold 9.02 electrons, and dxy + dx²−y² − (dxz + dyz)/2 − dz² is 0.00, with z along the axis of Vzz. These counts move charge from anions to cations, so they compare only between sites with like neighbours, and to about 0.03 electron. A positive imbalance makes Vzz more positive, but uneven p orbitals, which aren't counted, often outweigh it.", "The gradient at Pt is what is left of large parts that cancel.", "At Rh1, Rh3, Ga1, Ga2 and Ga3, a coarser mesh of k-points may change the gradient by up to a quarter, or by 0.04 × 10²¹ V/m² where it is small.", "The remaining notes are on the crystal's structure and ground state.", "The magnetic order is undecided, since the lowest states are too close to rank with confidence. DFT often gives a metal weak moments that the real one lacks, so this one's may not be real."]}, "run_times": {"this_property": ["r²SCAN single point with electric field gradients (12 atoms, 1,125 k-points, spin-polarised): 42 s on 16 vCPUs (Intel Xeon).", "r²SCAN single point with electric field gradients on a coarser k-mesh as a check (12 atoms, 576 k-points, spin-polarised): 65 s on 4 vCPUs (Intel Xeon).", "r²SCAN single point (12 atoms, 576 k-points, spin-polarised): 24 s on 16 vCPUs (AMD EPYC).", "Together these used 22 vCPU-minutes."]}}